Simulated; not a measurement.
{"formula": "CeAl2Ge2", "space_group": "P-3m1", "property": "a calculation that gave no result", "of": {"calculation": "the Raman spectrum"}, "method": {"name": "the Raman spectrum, for the crystal as relaxed in r²SCAN", "program": "dft"}, "notes": ["The remaining notes are on the crystal's structure and ground state.", "r²SCAN leaves the 4f electron of trivalent Ce at the Fermi level, which can make an insulator a metal. A partly filled 4f shell has several states in r²SCAN, and a calculation can end in one that is up to 0.1 eV per atom above the lowest.", "r²SCAN can give a metal moments that are too large, or that the real one lacks, and can choose the wrong order."], "caution": "The crystal's structure or ground state is in some doubt; see the notes after the results.", "structure": {"cell": {"a": 4.268, "c": 6.977}, "sites": [["Ce", "1a", 0, 0, 0], ["Al", "2d", "1/3", "2/3", 0.3632], ["Ge", "2d", "1/3", "2/3", 0.7312]], "relaxed_in": "r²SCAN", "starting_structure": "a calculated one from the Materials Project"}, "ground_state": {"method": "r²SCAN", "program": "dft", "energy_above_hull_meV_per_atom": 0, "magnetic_order": "antiferromagnetic", "kind_of_order_is_decided_in_this_method": false}, "notes_on_the_results": {"notes": ["The electrons, or their response, did not reach self-consistency.", "The remaining notes are on the crystal's structure and ground state.", "The magnetic order is undecided, since the states that were compared may fill their orbitals differently.", "In its magnetic order, a distortion strains the crystal by up to 0.4%, which is averaged out in the structure that is given."]}, "run_times": {"this_calculation": ["r²SCAN finite-difference Γ-point phonons with their ground state, with its SCF unconverged, 2 runs (10 atoms, 400 k-points, spin-polarised): 26 to 29 min each on 16 vCPUs."]}}